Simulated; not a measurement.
{"formula": "Sr3Au2Si4", "space_group": "C2/m", "property": "orbital make-up of the electronic states", "method": {"name": "r²SCAN, with Löwdin's projections of the states", "program": "our DFT code", "known_error": "In our tests on 61 crystals, our DFT code and VASP agreed within 0.05 eV on a centre and 1 point on a share nine times in ten, but another choice of orbitals often changes a share by 10 to 60% of itself, and typically moves a centre by 0.1 eV, or by 0.3 for an early metal's d and 0.7 for a metal's p."}, "notes": ["Our DFT code projects the states on free atoms' orbitals, made orthogonal by Löwdin's method, and our own script averages over energy, so counts and shares are approximate.", "A shell's centre is the mean energy of the middle 80% of its filled states, over all its element's atoms, and its marks are the means around their 10% and 90% points. Its count includes its share of the bonds, so a formally empty shell has one too.", "Energies are from the Fermi level, and states are counted down to −12 eV, or −17 for Si 3p. A shell may have gaps between its marks, so its centre is a mean and needn't be a level. Weight in a distant band can pull a mark far out, and the centre too.", "Densities of states are of both spins, and are converged to about 5%, except beside narrow peaks and in dips. Those at the Fermi level are averaged over about 0.1 eV, so beside a steep edge they take in its tail.", "The rest of the states lies in shells that aren't named, such as most elements' outer s, or in no orbital, as between the atoms. Most metals' empty p shells aren't projected on, so their neighbours' counts and shares take in part of that weight.", "The empty d shell of Sr is projected on for the shares, and not for the counts.", "The d shell of Sr is wide enough to take in part of the neighbours' states, so its weight at the Fermi level can be too high.", "These states are calculated without spin–orbit coupling, which would split Au 5d."], "values": {"filled_shells": {"Au 5d": {"electrons_per_atom": 9.7, "centre_eV": -5.31, "lower_mark_eV": -6.4, "upper_mark_eV": -4.0}, "Si 3p": {"electrons_per_atom": 3.5, "centre_eV": -2.82, "lower_mark_eV": -6.6, "upper_mark_eV": -0.6}}, "states_at_the_fermi_level_per_eV_per_atom": 0.39, "mean_states_per_eV_per_atom_in_ranges_from_the_fermi_level": {"−1.5 to 0 eV": 0.44, "−0.3 to 0 eV": 0.4, "0 to 0.3 eV": 0.38, "0 to 1.5 eV": 0.35}, "shares_at_the_fermi_level_percent": {"Si 3p": 42, "Sr 4d": 39, "Au 5d": 6, "the rest": 14}, "states_at_the_fermi_level_per_eV_per_atom_of_its_element": {"Sr 4d": 0.45, "Au 5d": 0.11, "Si 3p": 0.37}}, "structure": {"cell": {"a": 11.906, "b": 4.183, "c": 8.726, "beta": 96.27}, "sites": [["Sr", "2a", 0, 0, 0], ["Sr", "4i", 0.3332, 0, 0.3333], ["Au", "4i", 0.3902, 0, 0.7213], ["Si", "4i", 0.0519, 0, 0.3935], ["Si", "4i", 0.2786, 0, 0.9415]], "relaxed_in": "r²SCAN", "starting_structure": "a calculated one from the Alexandria database"}, "ground_state": {"method": "r²SCAN", "program": "our DFT code", "energy_above_hull_meV_per_atom": 27, "magnetic_order": "none"}, "notes_on_the_results": {"notes": ["Within 1.5 eV of the Fermi level the density of states, per eV and atom and averaged over about 0.1 eV, is highest (0.60) at −1.45 eV. Within 1.5 eV of the Fermi level it is lowest (0.23) at +0.60 eV."]}, "run_times": {"this_property": ["Our DFT code, r²SCAN single point with density of states, 2 runs (9 atoms, 324 k-points, 2,312-point k-mesh for the density of states): 33 to 38 s each on 16 vCPUs (AMD EPYC).", "Of these, the runs added for the analysis of the shells (methods run: r²SCAN) used 8.8 vCPU-minutes.", "Of these, the runs added for the analysis of the Fermi level (methods run: r²SCAN) used 10 vCPU-minutes.", "A calculation may also rest on runs that weren't added for it."]}}